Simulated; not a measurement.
{"step": "RhCl(CO)2* + H* → Rh(CO)2* + HCl*", "covered_by": "H*, 12 in the cell, or 11.9 a nm²", "face": "RhAl(110)", "about": "Part of a network of reactions for the thermal atomic layer deposition of RhAl on itself. The slab was cut from the crystal at rev-vdW-DF2's lattice (a = 2.990 Å), and is 6.4 Å thick, with its lowest 50% of atoms held and Al and Rh outermost. In rev-vdW-DF2 it had the lowest surface energy of 8 endings of 5 low-index faces that aren't polar, each in its smallest cell, at chemical potentials midway between those of the film's equilibria with its two neighbouring solids. In rev-vdW-DF2's tests of this slab with Cl, CO and an adatom, a finer k-mesh than the energies' moved an energy of adsorption by up to 0.04 eV (2.3%), a wider cell (where the site was the same) by 0.009 eV (0.5%), and more held layers by 0.06 eV (3.7%), where the percentages are of those energies' mean size.", "method": "Plane-wave PAW DFT in our DFT code. rev-vdW-DF2 made the structures and vibrations, from starts that learned potentials proposed, and r²SCAN+rVV10, optB88-vdW and RPBE are single points on those structures. optB88-vdW is close kin to rev-vdW-DF2, so their agreement shows little. RPBE has no dispersion, so it binds large fragments too weakly, to the slab and to each other. A star marks what is adsorbed. Energies are electronic, with no zero-point energy unless they say so. PET-MAD ran with D3 dispersion. The slab is Al32Rh32, with its lowest 32 atoms held, in a cell of 1.01 nm² by 22.5 Å, with a dipole correction. Its k-mesh is 2×2 shifted for structures and 3×3 for energies, which are extrapolated from a Gaussian smearing of 0.2 eV. Each energy had a search for lower electronic states. rev-vdW-DF2's also tested for a magnet, and the other methods have spin only where it found one. In a bond or a structure the slab's atoms are marked (s) and the layer's (l), and z is from the slab's highest atom under the layer alone. Atoms count as bonded within 1.22 times the sum of their covalent radii plus 0.1 Å, and hollows of different stacking aren't told apart. Wavenumbers are with the slab held still, so by the reduced mass the stretch of a bond to one of its atoms is too low, by up to about half where that atom is much the lighter. The layer is held still too, so the stretch of a heavy atom's bond to one of its light atoms can be several times too low. The layer's copies are spectators, and whatever the equation names is added to them. Every structure has that same count, which stay whole on the slab but are arranged anew, and its energy is taken against the layer alone, as its own search arranged it, which needn't be the lowest way. What is added can squeeze the spectators into the rest of a small cell, which can cost more than on a wide face at this coverage. Only a metal atom that is added, bare or in a complex, may bond to spectators, and not if one of its ligands is their like. Any other bond to one counts as another species, and so as another step. Whether such a layer would form, or last at a process's temperature, isn't tested here. Each reactant and product is at its lowest found, in a cell of its own with the whole layer. But RhCl(CO)2* was sought by landing the free molecule, so a lower form may lie behind a barrier. A path may pass through such a form, and the values still count from the given one.", "the_layer_alone_in_rev-vdW-DF2": {"copies_by_their_bonds": {"H to 1 Rh": 8, "H to 1 Al and 1 Rh": 4}}, "search": "The learned potential PET-MAD began 18 scans and 40 guesses with the bonds half made, tried tops in 64 further arrangements of the spectators, and refined the lowest. DFT tried 3 of its lowest paths, and a lower one may exist. Moves between sites, of the spectators too, are taken to be faster than the step.", "known_errors": ["Against 15 barriers of small molecules on Ru, Rh, Ir and NiAl, derived from measurements (three are those of functionals that match molecular beams, one of them RPBE), the mean absolute error was 0.41 eV (46% of the mean size) in rev-vdW-DF2, 0.50 (55%) in r²SCAN+rVV10, 0.35 (39%) in optB88-vdW and 0.16 (18%) in RPBE. On average rev-vdW-DF2 put the 7 from the gas 0.56 eV (77%) too low, the 5 splittings on the surface 0.29 eV (31%) too low and the 3 recombinations 0.28 eV (22%) too high. In rev-vdW-DF2, 29 differences between them of over 0.2 eV (0.87 on average) were 58% off, and 86% had the right sign. So rev-vdW-DF2 missed our pass mark (0.2 eV and 25%, with differences under 50% off and 85% right in sign). RPBE met it. Trends between faces are barely tested. No measured case had a halogen, a precursor or a large ligand, or was on Mo or a silicide.", "In all 26 whole reactions that were checked against tabulated enthalpies (of metal halides, carbonyls and RuO₄), all four methods put the way from the gaseous precursor to the film too far uphill, by a mean 1.6 to 1.9 eV a molecule (47% to 57% of the mean size). Their spread doesn't show this error, and how it's shared among the steps is unknown.", "That check is of clean faces. Among spectators only two values were checked, water's binding among O on Ru and CO's barrier to burning among O on Rh (with 0.44 of a layer, against the measured 0.5), and the mean absolute error was 0.18 eV (20% of the mean size) in rev-vdW-DF2, 0.33 (37%) in r²SCAN+rVV10, 0.18 (21%) in optB88-vdW and 0.27 (30%) in RPBE. These are too few for a pass.", "A lower arrangement may exist. A fragment that is no step's reactant has seldom had such a start.", "Of 161 random states and tops on covered faces, a search twice as long from another seed found one lower by over 0.1 eV for 29 (18%), by 1.12 eV at most, and only a higher one for 25. It found one for 1 of the 2 that had none.", "In 14 random cases with no spin in the narrower cells, VASP's r²SCAN+rVV10 gave the saddles' heights over their two ends within 0.008 eV of this program's on average (1.0% of their mean size), and 0.04 eV at worst."], "outcome": "The top is a saddle that was converged on DFT's forces, with a negative curvature along its mode. DFT relaxations from its two sides gave the structures before and after it. Those could stop at 0.05 eV/Å, so either may be a shelf and no true minimum.", "top_above_the_reactants_eV": {"covered": {"rev-vdW-DF2": 1.26, "r²SCAN+rVV10": 1.39, "optB88-vdW": 1.28, "RPBE": 1.23, "range": "0.16 eV, 12% of their mean size (0.13 eV without RPBE)"}}, "rates": {"about": "By transition-state theory, at kT/h over the highest in free energy of the top and the two sides, with no tunnelling, diffusion or count of equivalent paths. Where two fragments meet, a constant is per site, and is to be multiplied by both coverages. The adsorbate's atoms vibrate harmonically on a rigid slab, with imaginary modes and those under 50 cm⁻¹ raised to that, which understates the entropy of what is loosely bound. They leave out the layer's own vibrations and the entropy of its arrangements. The products apart have no energy here, so no rise to them is counted.", "°C": [200, 300, 400], "forward": {"rev-vdW-DF2_zero_point_change_to_the_top_eV": -0.06, "rev-vdW-DF2_prefactor_over_the_top_at_300_°C_per_s": "4.4e+13", "log10_rate_constant_per_s": {"rev-vdW-DF2": [0.8, 3.1, 4.7], "r²SCAN+rVV10": [-0.6, 1.9, 3.7], "optB88-vdW": [0.6, 2.9, 4.6], "RPBE": [1.0, 3.3, 4.9], "range": [1.6, 1.4, 1.2], "range_without_RPBE": [1.4, 1.2, 1.0]}}}, "in_rev-vdW-DF2": {"apart": {"RhCl(CO)2*": "Rh to 1 Al and 2 Rh; C to 1 Rh; Cl to 1 Al; Rh to a spectator's H", "H*": "H to 1 Rh"}, "along_the_path": {"before": {"eV_against_the_top_on_the_structures_mesh": -0.59, "parting_Rh1–Cl6_Å": 2.53, "forming_Cl6–H7_Å": 2.95, "bonded": "Rh to 2 Al and 2 Rh; C to 1 Rh; H to 1 Rh"}, "top": {"eV_against_the_top_on_the_structures_mesh": 0.0, "parting_Rh1–Cl6_Å": 2.62, "forming_Cl6–H7_Å": 1.77, "bonded": "Rh to 2 Al and 2 Rh; C to 1 Rh"}, "after": {"eV_against_the_top_on_the_structures_mesh": -0.42, "parting_Rh1–Cl6_Å": 3.73, "forming_Cl6–H7_Å": 1.32, "bonded": "Rh to 2 Al and 2 Rh; C to 1 Rh"}}, "at_the_top": {"bonds_to_the_slab_Å": {"Rh1–Al(s)": [2.42, 2.54], "Rh1–Rh(s)": [2.81, 3.05], "C2–Rh(s)": [2.11]}, "own_bonds_Å": {"Rh1–C2": 2.03, "C2–O3": 1.17, "Rh1–C4": 1.91, "C4–O5": 1.15, "Rh1–Cl6": 2.62, "Rh1–H7": 1.64}, "bader_charge_e": -1.09, "bader_charges_e": {"Rh1": -0.41, "C2": 0.85, "O3": -1.09, "C4": 0.97, "O5": -1.11, "Cl6": -0.42, "H7": 0.12}, "work_function_eV": {"the_layer_alone": 4.74, "with_it": 5.62}, "wavenumbers_cm-1": "558i 38 53 61 70 93 101 116 146 200 223 304 371 391 427 435 453 576 1671 1857 2005", "to_the_nearest_spectators_Å": ["Cl6–H(l) 2.50", "Cl6–H(l) 2.64", "C4–H(l) 2.78"]}}, "notes": ["The clean face's top is no saddle."], "doubts": ["Some of these results are doubtful; see the notes after them."], "notes_on_the_results": {"doubts": ["In rev-vdW-DF2 2 of 5 starts of RhCl(CO)2* on the clean face didn't stay as they were. The lowest of those became Rh(CO)2* + Cl*, 0.73 eV below the given state, which may be short-lived.", "On PET-MAD 31 of 112 starts of RhCl(CO)2* on the clean face broke up, so it may split as it lands. Its state is only the lowest that stayed whole."]}, "run_times": ["a search for a fragment's layers with the learned potential PET-MAD (88 atoms): 1,037 s on 16 vCPUs (AMD EPYC).", "anneals by molecular dynamics, and relaxations with a learned potential, and not DFT (76 atoms): 108 s on one shared H100.", "relaxations with a learned potential, and not DFT (76 atoms): 1 s on one shared H100.", "rev-vdW-DF2 relaxation of a slab in our DFT code, 4 runs (76 atoms): 35 to 62 s each on 16 vCPUs (AMD EPYC).", "rev-vdW-DF2 single point on a slab in our DFT code, with a search for lower electronic states, 3 runs (76 to 83 atoms): 25 to 509 s each on 16 vCPUs (AMD EPYC, Intel Xeon).", "a search for a fragment's poses with the learned potential PET-MAD (70 atoms): 886 s on 16 vCPUs (AMD EPYC).", "a search for a step's saddles with the learned potential PET-MAD, 2 runs (71 to 83 atoms): 2,174 to 2,398 s each on 16 vCPUs (AMD EPYC).", "a search for a fragment's poses among spectators with the learned potential PET-MAD (82 atoms): 784 s on 16 vCPUs (AMD EPYC).", "rev-vdW-DF2 search for a saddle and its ends in our DFT code, with the learned potential PET-MAD choosing the steps (83 atoms): 1,393 s on 16 vCPUs (Intel Xeon).", "r²SCAN+rVV10 single point on a slab in our DFT code, with a search for lower electronic states, 2 runs (76 to 83 atoms): 96 to 144 s each on 16 vCPUs (AMD EPYC, Intel Xeon).", "optB88-vdW single point on a slab in our DFT code, with a search for lower electronic states, 2 runs (76 to 83 atoms): 28 to 39 s each on 16 vCPUs (AMD EPYC).", "RPBE single point on a slab in our DFT code, with a search for lower electronic states, 2 runs (76 to 83 atoms): 33 to 38 s each on 16 vCPUs (AMD EPYC, Intel Xeon).", "rev-vdW-DF2 force constants of an adsorbate by finite differences in our DFT code, 2 runs (83 atoms): 228 to 272 s each on 16 vCPUs (AMD EPYC, Intel Xeon)."]}